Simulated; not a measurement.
{"formula": "Sr3LaMn2Ti2O12", "space_group": "R-3m", "property": "magnetic ground state among collinear orders", "method": {"name": "r²SCAN+U (U = 1.7 eV on Mn and 1.4 eV on Ti)", "program": "dft", "known_error": "On oxides and halides with a U in our tests, it told rightly whether a magnet has a net moment or is an antiferromagnet in 158 of 184, missed measured ordered moments by 0.3 μB on average, and gave an order to 10 of 11 that really have none. Its competing phases and elements may have used one too. Put on one zero, their energies agreed within 0.13 meV per atom in nine of ten, but about one magnetic run in fifty ended in another state."}, "notes": ["The moments are spins alone, and a site's is that within a sphere whose radius is about 0.4 of its atom's shortest bond.", "A label such as O1 counts that element's sites, in the structure's order.", "In our tests on oxides, the gap in r²SCAN with a U missed measured ones by 0.5 eV on average, and was about as often too wide as too narrow."], "caution": "Some of these results are doubtful; see the notes after them.", "structure": {"cell": {"a": 5.497, "c": 26.894}, "sites": [["Sr", "3a", 0, 0, 0], ["Sr", "6c", 0, 0, 0.2489], ["La", "3b", 0, 0, 0.5], ["Mn", "6c", 0, 0, 0.1254], ["Ti", "6c", 0, 0, 0.3753], ["O", "9d", 0.5, 0, 0.5], ["O", "9e", 0.5, 0, 0], ["O", "18h", 0.1646, 0.8354, 0.5817]], "relaxed_in": "r²SCAN+U (U = 1.7 eV on Mn and 1.4 eV on Ti)", "starting_structure": "a calculated one from the Alexandria database"}, "values": {"magnetic_order": "antiferromagnetic", "kind_of_order_is_decided_in_this_method": true, "net_moment_μB_per_formula_unit": 0.0, "site_moments_μB": {"Mn": [2.96, -2.96], "O1": [0.07, -0.07, 0.0]}, "list_of_orders_from_another_structure_or_filling": [{"order": "parallel spins", "energy_meV_per_magnetic_atom": 0}, {"order": "spins opposed in none of the Mn–Mn pairs at 3.88 Å and 1/4 at 6.73 Å", "energy_meV_per_magnetic_atom": 4.5}, {"order": "spins opposed in 1/6 of the Mn–Mn pairs at 3.88 Å and half at 6.73 Å", "energy_meV_per_magnetic_atom": 13.7}, {"order": "spins opposed in 1/3 of the Mn–Mn pairs at 3.88 Å and half at 6.73 Å", "energy_meV_per_magnetic_atom": 22}, {"order": "the ground state's order (spins opposed in 2/3 of the Mn–Mn pairs at 3.88 Å and none at 6.73 Å)", "energy_meV_per_magnetic_atom": 43}, {"order": "spins opposed in all of the Mn–Mn pairs at 3.88 Å and all at 6.73 Å", "energy_meV_per_magnetic_atom": 279}]}, "ground_state": {"method": "r²SCAN+U", "program": "dft", "energy_above_hull_meV_per_atom": 16}, "notes_on_the_results": {"notes": ["By their coarse meshes of k-points, the list's energies can be several meV off.", "The runs in the list of orders had another structure, spin state or filling of the orbitals than the ground state, so their energies don't measure the coupling of its spins.", "Another structure of this formula, one from the Materials Project in space group P1, lies 5 meV per atom below the crystal.", "Spins are opposed in 2/3 of the Mn–Mn pairs at 3.87 Å and in 2/3 at 5.50 Å. The spins form alternating (110) layers, 2.7 Å apart. The pairs that O bridges at over 140° are Mn–O–Mn at 3.87 Å (180°), 2/3 opposed.", "This is the lowest state found from 11 collinear starts. The list's distances and energies, per Mn, are from rougher runs with fewer k-points, on the structure to which parallel spins first relaxed. With the two compared states relaxed and with the full k-points, this state lies 8.9 meV per Mn below parallel spins. The list leaves out further states, from +23 up. In the list, the states at 0, +4.5, +13.7, +22 and +279 are metals.", "Parallel spins gain 28 meV per Mn by a distortion that changes the crystal's symmetry, to which an opposed order led, and the comparison allows for that.", "In its magnetic order, a distortion strains the crystal by up to 1.5% and shifts atoms by up to 0.10 Å, which is averaged out in the structure that is given. Before that averaging, Mn has 6 O at 1.89 to 2.04 Å."]}}